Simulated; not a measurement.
{"formula": "CuP2", "space_group": "P2_1/c", "property": "infrared spectrum", "method": {"name": "r²SCAN, from the harmonic vibrations at Γ and the Born charges", "program": "dft", "known_error": "In our tests of r²SCAN on 200 measured infrared and Raman lines of 41 crystals, half of the frequencies were within 1.6% and nine in ten within 7%, soft ones worst, but no intensity was compared with a measurement."}, "notes": ["By symmetry, the optical modes are 9Ag + 9Bg, seen in Raman spectra alone; and 8Au + 7Bu, seen in infrared spectra alone.", "The lines are at their harmonic, transverse frequencies. Stability away from Γ wasn't calculated. Only some are described one by one, mostly the strongest. Intensities are areas, averaged over directions and for a mole of the formula as it's written. A relative one has the largest as 100, and is null where symmetry forbids the line. Brackets give the direction of the field that is absorbed. Only the main shares of the kinetic energy are given. A line with no motion named may still stretch bonds."], "values": {"infrared_active_lines": 15, "strongest_line_cm-1": 444, "its_intensity_km_per_mol": 28.1, "total_intensity_km_per_mol": 87.5, "highest_polar_longitudinal_frequency_cm-1": 469, "lines": [{"frequency_cm-1": 88, "symmetry": "Bu (⊥ b)", "relative_intensity": 6, "raman_active": false, "kinetic_energy": "Cu 83%, P 17%"}, {"frequency_cm-1": 120, "symmetry": "Au (∥ b)", "relative_intensity": 6, "raman_active": false, "kinetic_energy": "Cu 89%"}, {"frequency_cm-1": 276, "symmetry": "Au (∥ b)", "relative_intensity": 18, "raman_active": false, "kinetic_energy": "P 77%, Cu 23%", "motion": "stretches Cu–P"}, {"frequency_cm-1": 282, "symmetry": "Bu (⊥ b)", "relative_intensity": 32, "raman_active": false, "kinetic_energy": "P 96%", "motion": "stretches Cu–P"}, {"frequency_cm-1": 305, "symmetry": "Au (∥ b)", "relative_intensity": 32, "raman_active": false, "kinetic_energy": "P 95%", "motion": "stretches Cu–P"}, {"frequency_cm-1": 310, "symmetry": "Bu (⊥ b)", "relative_intensity": 6, "raman_active": false, "kinetic_energy": "P 83%, Cu 17%", "motion": "stretches Cu–P"}, {"frequency_cm-1": 412, "symmetry": "Au (∥ b)", "relative_intensity": 25, "raman_active": false, "kinetic_energy": "P 99%", "motion": "stretches P–P and Cu–P"}, {"frequency_cm-1": 428, "symmetry": "Bu (⊥ b)", "relative_intensity": 77, "raman_active": false, "kinetic_energy": "P 100%", "motion": "stretches P–P"}, {"frequency_cm-1": 444, "symmetry": "Au (∥ b)", "relative_intensity": 100, "raman_active": false, "kinetic_energy": "P 100%", "motion": "stretches P–P"}, {"frequency_cm-1": 491, "symmetry": "Bg", "relative_intensity": null, "raman_active": true, "kinetic_energy": "P 99%", "motion": "stretches P–P"}], "all_absorbing_lines_cm-1": [88, 94, 120, 167, 175, 195, 231, 276, 282, 305, 310, 412, 428, 444, 469], "their_relative_intensities": [6, 5, 6, 0, 2, 0, 0, 18, 32, 32, 6, 25, 77, 100, 1]}, "structure": {"cell": {"a": 5.769, "b": 4.792, "c": 7.507, "beta": 112.52}, "sites": [["Cu", "4e", 0.1459, 0.0399, 0.42], ["P", "4e", 0.2448, 0.7202, 0.6996], ["P", "4e", 0.4072, 0.1164, 0.0807]], "relaxed_in": "r²SCAN", "starting_structure": "a measured one from the Crystallography Open Database"}, "ground_state": {"method": "r²SCAN", "program": "dft", "energy_above_hull_meV_per_atom": 0, "magnetic_order": "none"}, "notes_on_the_results": {"notes": ["The Born charges, as means over directions and each element's atoms, are 0.08 for Cu and −0.04 for P.", "The remaining notes are on the crystal's structure and ground state.", "At its size, the gap in r²SCAN is typically 20 to 40% too narrow, by our tests, and can be under half the real one."]}, "run_times": {"this_property": ["r²SCAN DFPT Γ-point phonons, permittivity and Born charges with their ground state (12 atoms, 120 k-points, 240-point k-mesh for the field's response in a reduced basis): 5.0 min on 16 vCPUs (AMD EPYC)."]}}